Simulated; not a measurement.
{"formula": "CrOCl", "space_group": "Pmmn", "property": "dielectric response", "method": {"name": "r²SCAN+U+rVV10 (U = 1 eV on Cr) finite displacements for the vibrations and the Born charges, by forces and Berry phases, and HSE06 perturbation theory for the electronic permittivity, at 0 K, in its magnetic order", "program": "dft", "known_error": "In our tests of this method on magnetic insulators in which HSE06 gave a value, most of them with a U, the electronic permittivity was typically 5% from the measured one (12 crystals, whose mean errors reached 10%), and the static one typically 7% (15, many measured at room temperature, whose mean errors reached 21%), but no tested crystal was made of layers or chains."}, "notes": ["Perturbation theory here doesn't take r²SCAN with spin, so the electronic permittivity is HSE06's, on the same structure.", "The indices and the reflectance, at normal incidence, hold well below the gap and above the vibrations, and the polarisability is by Clausius and Mossotti's relation. A single permittivity is a mean over directions, and the single index and the reflectance follow from the mean electronic permittivity. The principal indices are listed lowest first, and the birefringence is their spread.", "Tensors have x along a and y in the plane of a and b, and a Born tensor is that of the atom at its site's listed position, with a row for each direction of the field.", "The listed frequencies are harmonic, at Γ and transverse, with each degenerate set given once. Stability away from Γ wasn't calculated.", "The remaining notes are on the crystal's structure and ground state.", "In our tests on oxides, the gap in r²SCAN with a U missed measured ones by 0.5 eV on average, and was about as often too wide as too narrow.", "r²SCAN+U+rVV10 can choose the wrong magnetic order, or give one to a crystal that really has none."], "caution": "The crystal's structure or ground state is in some doubt; see the notes after the results.", "structure": {"origin_choice": 2, "cell": {"a": 3.19, "b": 3.858, "c": 7.706}, "sites": [["Cr", "2a", 0.25, 0.25, 0.1091], ["O", "2b", 0.25, 0.75, 0.0538], ["Cl", "2b", 0.25, 0.75, 0.6713]], "relaxed_in": "r²SCAN+U+rVV10 (U = 1 eV on Cr)", "starting_structure": "a calculated one from the Materials Project"}, "values": {"static_permittivity": 6.6, "electronic_permittivity": 4.04, "ionic_permittivity": 2.56, "refractive_index": 2.01, "principal_refractive_indices": [1.872, 1.988, 2.162], "birefringence": 0.289, "reflectance_below_the_gap": 0.113, "electronic_polarisability_Å3_per_formula_unit": 5.7, "static_permittivity_tensor": [[8.61, 0, 0], [0, 7.05, 0], [0, 0, 4.14]], "electronic_permittivity_tensor": [[4.67, 0, 0], [0, 3.95, 0], [0, 0, 3.51]], "born_charges_e": [{"site": "Cr", "mean": 2.94, "tensor": [[3.63, 0, 0], [0, 3.32, 0], [0, 0, 1.86]]}, {"site": "O", "mean": -2.09, "tensor": [[-2.17, 0, 0], [0, -3.11, 0], [0, 0, -0.99]]}, {"site": "Cl", "mean": -0.85, "tensor": [[-1.46, 0, 0], [0, -0.2, 0], [0, 0, -0.87]]}], "infrared_active_frequencies_cm-1": [124, 270, 350, 447, 524, 566], "permittivity_that_each_adds": [0.0, 0.41, 0.08, 0.9, 1.03, 0.13], "other_optical_frequencies_cm-1": [103, 174, 217, 304, 308, 420, 469, 478, 632], "highest_polar_longitudinal_frequency_cm-1": 699}, "ground_state": {"method": "r²SCAN+U+rVV10", "program": "dft", "energy_above_hull_meV_per_atom": 24, "magnetic_order": "ferromagnetic", "kind_of_order_is_decided_in_this_method": false}, "notes_on_the_results": {"notes": ["Light that passes straight through the layers has indices of 1.988 and 2.162, which differ by 0.174.", "For a field straight across the layers the static permittivity is 4.14. Of the 2.56 that the ions add to the mean permittivity, 1.03 comes from the vibration at 524 cm⁻¹ (kinetic energy 74% O and 26% Cr), 0.90 from that at 447 cm⁻¹ (76% O and 24% Cr) and 0.41 from that at 270 cm⁻¹ (66% Cl and 26% Cr). The polar vibrations' mean frequency, weighted by what each adds and taken over inverse squares, is 413 cm⁻¹.", "The lowest optical vibration's kinetic energy is 98% Cl, and the highest one's 96% O.", "The structure's symmetry forbids piezoelectricity.", "For comparison, the crystal was relaxed again and calculated wholly in PBEsol, with a U of 2.8 eV on Cr, without dispersion forces. Its volume there is 5.9% larger. Its gap on the k-mesh is then 1.44 eV. That gives a mean electronic permittivity of 4.60 and a static one of 6.81, with the lowest vibration at 88 cm⁻¹. That relaxation, and any run in PBEsol with phonons or Berry phases, count in this record's times, but not in its values.", "The remaining notes are on the crystal's structure and ground state.", "The magnetic order is undecided, since the lowest states are too close to rank with confidence.", "The gap depends on the order: in r²SCAN+U+rVV10 and on the same k-points, another state, with opposed spins and no net moment, has a gap that is 0.10 eV wider."]}, "run_times": {"this_property": ["r²SCAN+U+rVV10 finite-difference Γ-point phonons with their ground state (6 atoms, 168 k-points, spin-polarised): 33 s on 16 vCPUs (AMD EPYC).", "r²SCAN+U+rVV10 single point with Berry-phase polarisation, 7 runs (6 atoms, 288 k-points, spin-polarised): 24 to 34 s each on 4 vCPUs (Intel Xeon), summing to 3.1 min.", "r²SCAN+U+rVV10 single point with Berry-phase polarisation, 3 runs (6 atoms, 288 k-points, spin-polarised): 6 to 8 s each on 16 vCPUs (AMD EPYC), summing to 21 s.", "HSE06 single point (6 atoms, 48 k-points, spin-polarised): 12 s on 16 vCPUs (Intel Xeon).", "HSE06 DFPT permittivity and Born charges with their ground state (6 atoms, 48 k-points, further k-points of its own for the field's response, spin-polarised): 2.0 min on 16 vCPUs (AMD EPYC).", "PBEsol+U single point (6 atoms, 100 k-points, spin-polarised): 5 s on 4 vCPUs (AMD EPYC).", "PBEsol+U relaxation (6 atoms, 100 k-points, spin-polarised, 9 steps): 19 s on 4 vCPUs (AMD EPYC).", "PBEsol+U relaxation (6 atoms, 378 k-points, spin-polarised, 2 steps): 6 s on 16 vCPUs (AMD EPYC).", "PBEsol+U single point with band energies, 3 runs (6 atoms, 378 k-points, spin-polarised): from 9 s (bands at 17 k-points) to 16 s (bands at 110 k-points) on 4 vCPUs (AMD EPYC), summing to 37 s.", "PBEsol+U DFPT Γ-point phonons, permittivity and Born charges with their ground state (6 atoms, 168 k-points, further k-points of its own for the field's response, spin-polarised): 20 s on 16 vCPUs (AMD EPYC).", "Together these used 73 vCPU-minutes."]}}